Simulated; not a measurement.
{"formula": "Sc4C3", "space_group": "I-43d", "property": "lattice thermal conductivity", "of": {"temperature_K": 300}, "method": {"name": "the phonons' Boltzmann equation with three-phonon, four-phonon and isotope scattering, and wave-like tunnelling between branches, on forces from r²SCAN", "program": "The DFT code, phono3py 4.13 and FourPhonon 1.3, with our own scripts for the force constants and the isotopes' scattering", "known_error": "In our test of r²SCAN near 300 K on 44 crystals that are bonded in three dimensions, it lay typically 13% above single crystals' measured values and 50% above polycrystals', and one in ten was off by a factor of 2. Our tests used an earlier version of our scripts."}, "notes": ["The conductivity is a mean over directions, for the perfect lattice as it is at 0 K, whether or not that survives to this temperature.", "The force constants were fitted to the forces in 56 randomly displaced supercells, with Born charges found by perturbation theory with r²SCAN.", "The strongest bonds set the cubic forces' share, which says little of a loosely held atom.", "The carriers' medians are weighted by the heat that each mode carries, and that of the free path needn't be the product of the other two. These medians follow whichever modes still carry the heat, so more scattering can raise them.", "Branches are counted from the lowest at each wavevector.", "The phonons' mesh has 729 wavevectors, and a listed mode's share of the heat is that of all its equivalent wavevectors together. The modes nearest Γ also stand for the longer waves that the mesh misses, so their shares, and those of the lowest frequencies, depend on the mesh.", "Tunnelling between branches is in the conductivity, and is left out of the shares of the heat and of the medians. Tunnelling isn't calculated again for any figure in grains, with one isotope or without four-phonon scattering.", "The grains' walls are taken to scatter every phonon.", "Wavevectors q are in the reciprocal axes of the conventional cell.", "The remaining notes are on the crystal's structure and ground state.", "In an intermetallic compound, boride, carbide or silicide of a transition metal, the gap in r²SCAN can be too wide as well as too narrow."], "values": {"conductivity_W_per_m_K": 11, "isotopically_pure_conductivity_W_per_m_K": 11, "conductivity_in_100_nm_grains_W_per_m_K": 8.4, "lattice_thermal_diffusivity_mm2_per_s": 4.5, "isochoric_heat_capacity_MJ_per_m3_K": 2.45, "heat_carriers": {"median_free_path_nm": null, "median_speed_km_per_s": 3.8, "median_lifetime_ps": null, "percent_of_heat_capacity_that_carries_half_the_heat": null}, "frequency_below_which_heat_is_carried_cm-1": {"50%": 113, "90%": 260}, "percent_of_heat_by_frequency_cm-1": {"0 to 50": 13, "50 to 100": 29, "100 to 150": 25, "150 to 200": 11, "200 to 250": 12, "250 to 300": 5, "300 to 350": 3, "over 350": 3}, "percent_of_heat_by_branch": {"1": 24, "2": 21, "3": 19, "4": 5, "5": 1, "6": 1, "7 to 42": 29}, "modes_that_carry_the_most_heat": [{"branch": 1, "at": "q = (1/9, 1/9, 0)", "equivalent_wavevectors": 12, "frequency_cm-1": 31, "speed_km_per_s": 4.2, "lifetime_ps": null, "percent_of_heat": null}, {"branch": 3, "at": "q = (1/9, 1/9, 0)", "equivalent_wavevectors": 12, "frequency_cm-1": 53, "speed_km_per_s": 7.2, "lifetime_ps": null, "percent_of_heat": null}, {"branch": 3, "at": "q = (2/9, 1/9, 1/9)", "equivalent_wavevectors": 24, "frequency_cm-1": 91, "speed_km_per_s": 6.7, "lifetime_ps": null, "percent_of_heat": null}, {"branch": 2, "at": "q = (1/9, 1/9, 0)", "equivalent_wavevectors": 12, "frequency_cm-1": 32, "speed_km_per_s": 4.3, "lifetime_ps": null, "percent_of_heat": null}, {"branch": 1, "at": "q = (2/9, 1/9, 1/9)", "equivalent_wavevectors": 24, "frequency_cm-1": 53, "speed_km_per_s": 4.3, "lifetime_ps": null, "percent_of_heat": null}, {"branch": 3, "at": "q = (1/3, 2/9, 1/9)", "equivalent_wavevectors": 48, "frequency_cm-1": 132, "speed_km_per_s": 5.6, "lifetime_ps": null, "percent_of_heat": null}, {"branch": 2, "at": "q = (1/3, 2/9, 1/9)", "equivalent_wavevectors": 48, "frequency_cm-1": 81, "speed_km_per_s": 4.2, "lifetime_ps": null, "percent_of_heat": null}, {"branch": 1, "at": "q = (1/3, 1/9, 0)", "equivalent_wavevectors": 24, "frequency_cm-1": 67, "speed_km_per_s": 4.0, "lifetime_ps": null, "percent_of_heat": null}], "heat_capacity_weighted_anharmonic_linewidth_percent_of_frequency": 1.0, "cubic_forces_at_classical_thermal_displacements_percent_of_harmonic": 13, "four_phonon_percent_of_heat_carrying_phonons_scattering": 12, "tunnelling_percent_of_conductivity": 7}, "structure": {"cell": {"a": 7.203}, "sites": [["Sc", "16c", 0.0491, 0.0491, 0.0491], ["C", "12a", 0.375, 0, 0.25]], "relaxed_in": "r²SCAN", "starting_structure": "a calculated one from the Materials Project"}, "ground_state": {"method": "r²SCAN", "program": "dft", "energy_above_hull_meV_per_atom": 0, "magnetic_order": "none"}, "notes_on_the_results": {"notes": ["The isotopes' scattering is by Tamura's formula, with each atom's density of modes from our own sum over 23,809 wavevectors, in place of phono3py's widths. The Boltzmann equation's time includes two further solutions that were made as checks.", "In a piezoelectric crystal single modes' lifetimes are sensitive to the dynamical quadrupoles, which are left out. So the listed modes have no lifetimes or shares of the heat, and only the speed is given for the carriers.", "The conductivity would be 13% higher without four-phonon scattering, and 1% lower in the relaxation-time approximation.", "Our own correction for the longest sound waves, which phono3py's mesh samples poorly, gives 9% of the conductivity.", "A separate calculation of its harmonic spectrum, by frozen waves, found no imaginary mode at its own wavevectors."]}, "run_times": {"this_property": ["Drawing of randomly displaced supercells: 1 s on 4 vCPUs (Intel Xeon).", "r²SCAN single point, 60 runs: from 7 s (42 atoms, 12 k-points) to 38 s (70 atoms, 16 k-points) on 16 vCPUs, summing to 13 min.", "r²SCAN DFPT permittivity and Born charges with their ground state (14 atoms, 6×6×6 k-mesh, 8×8×8 k-mesh for the field's response in a reduced basis): 2.6 min on 16 vCPUs (Intel Xeon).", "phono3py and FourPhonon, phonon Boltzmann transport with three-phonon scattering and randomly sampled four-phonon processes, after a fit of force constants to given forces (14 atoms, 729 three-phonon q-points): 2.5 min on 16 vCPUs (AMD EPYC).", "Together these used 4.9 vCPU-hours."]}}